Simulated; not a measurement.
{"formula": "SrPdPtIn", "space_group": "R3m", "property": "relaxed structure and formation energy", "method": {"name": "r²SCAN", "program": "our DFT code", "known_error": "On alloys and other crystals with few anions or none in our tests, it missed measured formation enthalpies by 0.05 eV per atom and volumes by 1.5% on average. Its competing phases and elements may have used any of our builds. Put on one zero, their energies agreed within 0.13 meV per atom in nine of ten, but about one magnetic run in fifty ended in another state."}, "notes": ["A learned potential took the relaxation's first steps, and DFT finished it. No distortion of lower symmetry was looked for, except any that an order of spins or orbitals brings, so the crystal may be unstable against one.", "The values with spin–orbit coupling rest on a further run, with no atom moved. All the others leave it out. In our tests on six compounds, our DFT code and VASP differed by 0.01 eV per atom on average in the coupling's effect on the formation energy.", "The hull is built from a list of measured and predicted phases of these elements, in the same method. Most of those were relaxed by a learned potential and then loosely by DFT, which in a few left the potential's cell as it was.", "In our tests the cohesive energies of 22 transition metals missed by 0.4 eV per atom on average, and a compound carries its elements' errors in proportion.", "The states at the Fermi level are averaged over about 0.1 eV.", "The formation energy is relative to fcc Sr (ferromagnetic in r²SCAN, unlike the real metal; the moments lower that metal by about 8 meV per Sr atom), fcc Pd (ferromagnetic in r²SCAN, unlike the real metal; the moments lower that metal by about 10 meV per Pd atom), fcc Pt and tetragonal In.", "Our list of phases has no other structure of this formula, so none was compared."], "structure": {"cell": {"a": 4.622, "c": 15.538}, "sites": [["Sr", "3a", 0, 0, 0], ["Pd", "3a", 0, 0, 0.1974], ["Pt", "3a", 0, 0, 0.8004], ["In", "3a", 0, 0, 0.4959]], "relaxed_in": "r²SCAN", "before_relaxation": {"source": "a calculated one from the Alexandria database", "space_group": "R3m", "cell": {"a": 4.67, "c": 15.417}, "sites": [["Sr", "3a", 0, 0, 0], ["Pd", "3a", 0, 0, 0.1996], ["Pt", "3a", 0, 0, 0.7985], ["In", "3a", 0, 0, 0.496]]}}, "values": {"formation_energy_eV_per_atom": -0.754, "energy_above_hull_meV_per_atom": 62, "cohesive_energy_eV_per_atom": 4.25, "band_gap_eV": 0.0, "states_at_fermi_level_per_eV_per_atom": 0.42, "unenhanced_sommerfeld_coefficient_mJ_per_K2_per_mol_of_atoms": 1.0, "density_g_per_cm3": 8.73, "volume_Å3_per_atom": 23.95, "magnetic_order": "none", "formation_energy_with_spin_orbit_eV_per_atom": -0.731, "band_gap_with_spin_orbit_eV": 0.0, "states_at_fermi_level_with_spin_orbit_per_eV_per_atom": 0.43, "dimensions_of_bonding": 3, "is_polar": true, "nearest_neighbours_Å": {"Pt–In": 2.71, "Pd–In": 2.72, "Sr–Pd": 3.07}, "neighbours": {"Sr": "4 Pd (1 at 3.07 and 3 at 3.40 Å), 4 Pt (1 at 3.10 and 3 at 3.38 Å) and 6 In (3 at 3.67 and 3 at 3.76 Å)", "Pd": "3 In at 2.72 Å, 3 Pt at 2.85 Å and 4 Sr (1 at 3.07 and 3 at 3.40 Å)", "Pt": "3 In at 2.71 Å, 3 Pd at 2.85 Å and 4 Sr (1 at 3.10 and 3 at 3.38 Å)", "In": "3 Pt at 2.71 Å, 3 Pd at 2.72 Å and 6 Sr (3 at 3.67 and 3 at 3.76 Å) [distorted icosahedron]"}, "lowest_mixture_of_other_formulas": [{"formula": "SrPd3In2", "space_group": "P6mm", "share_of_atoms": 0.5, "formation_energy_eV_per_atom": -0.719, "structure_is_from": "our own calculations"}, {"formula": "SrPt2", "space_group": "Fd-3m", "share_of_atoms": 0.25, "formation_energy_eV_per_atom": -0.946, "structure_is_from": "the Materials Project"}, {"formula": "SrPtIn", "space_group": "Pnma", "share_of_atoms": 0.25, "formation_energy_eV_per_atom": -0.882, "structure_is_from": "the Materials Project"}], "energy_above_that_mixture_meV_per_atom": 62}, "notes_on_the_results": {"notes": ["No lower state came from starting with parallel or opposed spins."]}, "run_times": {"relaxation_and_ground_state": ["The learned potential PET-MAD, first guess at the structure, which DFT may not use (4 atoms): 12 s on 4 vCPUs (AMD EPYC).", "Our DFT code, r²SCAN single point, 7 runs: from 6 s (4 atoms, 8×8×8 k-mesh, light settings) to 15 s (8 atoms, 256 k-points, spin-polarised, light settings) on 4 vCPUs, summing to 73 s.", "Our DFT code, r²SCAN single point, 2 runs (8 atoms, spin-polarised, light settings): 9 s (216 k-points) and 14 s (256 k-points) on 16 vCPUs (AMD EPYC).", "Our DFT code, r²SCAN relaxation (4 atoms, 448 k-points, 5 steps): 12 s on 4 vCPUs (AMD EPYC).", "Our DFT code, r²SCAN relaxation (4 atoms, 2,560 k-points, 5 steps): 15 s on 16 vCPUs (AMD EPYC).", "Our DFT code, r²SCAN single point with band energies (4 atoms, 675 k-points, bands at 278 k-points): 19 s on 4 vCPUs (AMD EPYC).", "Our DFT code, r²SCAN single point with density of states (4 atoms, 1,600 k-points): 19 s on 4 vCPUs (AMD EPYC).", "Our DFT code, r²SCAN+SOC single point with density of states (4 atoms, 1,600 k-points): 32 s on 16 vCPUs (AMD EPYC).", "Together these used 28 vCPU-minutes."]}}